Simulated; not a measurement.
{"formula": "TiTaFeRu", "space_group": "F-43m", "property": "relaxed structure and formation energy", "method": {"name": "r²SCAN", "program": "dft", "known_error": "On magnetic metals in our tests, it missed measured formation enthalpies by 0.08 eV per atom and volumes by 2% on average. Its competing phases and elements may have used any of our builds. Put on one zero, their energies agreed within 0.13 meV per atom in nine of ten, but about one magnetic run in fifty ended in another state."}, "notes": ["A learned potential took the relaxation's first steps, and DFT finished it. No distortion of lower symmetry was looked for, except any that an order of spins or orbitals brings, so the crystal may be unstable against one.", "The values with spin–orbit coupling rest on a further run, with no atom moved and the spins started along c. All the others leave it out.", "The hull is built from a list of measured and predicted phases of these elements, in the same method. Most of those were relaxed by a learned potential and then loosely by DFT, which in a few left the potential's cell as it was.", "In our tests the cohesive energies of 22 transition metals missed by 0.4 eV per atom on average, and a compound carries its elements' errors in proportion.", "The states at the Fermi level are averaged over about 0.1 eV.", "Our list of phases has no other structure of this formula, so none was compared.", "r²SCAN puts the magnetic metals Cr, Fe and Co too low in energy beside many of their compounds, so one that has been made can seem unstable, most of all where that element is among its competing phases. In our tests, the formation energies of CoSb, Co₂P, Zr₂Co, HfCo₂, FeGe, FeSi and Cr₃Si lay about 0.1 to 0.2 eV per atom above measured ones, but those of Pt's alloys with Cr or Fe (CrPt₃, FePt, FePt₃ and Fe₃Pt) lay about as far below.", "r²SCAN can give a metal moments that are too large, or that the real one lacks, and can choose the wrong order."], "values": {"formation_energy_eV_per_atom": -0.383, "energy_above_hull_meV_per_atom": 82, "cohesive_energy_eV_per_atom": 6.28, "band_gap_eV": 0.0, "states_at_fermi_level_per_eV_per_atom": 0.44, "unenhanced_sommerfeld_coefficient_mJ_per_K2_per_mol_of_atoms": 1.05, "density_g_per_cm3": 10.99, "volume_Å3_per_atom": 14.58, "magnetic_order": "antiferromagnetic", "kind_of_order_is_decided_in_this_method": true, "net_moment_μB_per_formula_unit": 0.0, "formation_energy_with_spin_orbit_eV_per_atom": -0.388, "band_gap_with_spin_orbit_eV": 0.0, "states_at_fermi_level_with_spin_orbit_per_eV_per_atom": 0.44, "dimensions_of_bonding": 3, "is_polar": false, "nearest_neighbours_Å": {"Ta–Fe": 2.67, "Ta–Ru": 2.67, "Ti–Fe": 2.67}, "neighbours": {"Ti": "4 Fe at 2.67 Å, 4 Ru at 2.67 Å and 6 Ta at 3.08 Å", "Ta": "4 Fe at 2.67 Å, 4 Ru at 2.67 Å and 6 Ti at 3.08 Å", "Fe": "4 Ta at 2.67 Å, 4 Ti at 2.67 Å and 6 Ru at 3.08 Å", "Ru": "4 Ta at 2.67 Å, 4 Ti at 2.67 Å and 6 Fe at 3.08 Å"}, "lowest_mixture_of_other_formulas": [{"formula": "TiRu", "space_group": "Pm-3m", "share_of_atoms": 0.5, "formation_energy_eV_per_atom": -0.839, "structure_is_from": "the Materials Project"}, {"formula": "Ta7Fe6", "space_group": "R-3m", "share_of_atoms": 0.25, "formation_energy_eV_per_atom": -0.089, "structure_is_from": "the Materials Project"}, {"formula": "Ta6Fe7", "space_group": "R-3m", "share_of_atoms": 0.25, "formation_energy_eV_per_atom": -0.094, "structure_is_from": "the Materials Project"}], "energy_above_that_mixture_meV_per_atom": 82}, "structure": {"cell": {"a": 6.155}, "sites": [["Ti", "4a", 0, 0, 0], ["Ta", "4b", 0.5, 0.5, 0.5], ["Fe", "4c", 0.25, 0.25, 0.25], ["Ru", "4d", 0.75, 0.75, 0.75]], "relaxed_in": "r²SCAN", "before_relaxation": {"source": "a calculated one from the Alexandria database", "space_group": "F-43m", "cell": {"a": 6.165}, "sites": [["Ti", "4a", 0, 0, 0], ["Ta", "4b", 0.5, 0.5, 0.5], ["Fe", "4c", 0.25, 0.25, 0.25], ["Ru", "4d", 0.75, 0.75, 0.75]]}}, "notes_on_the_results": {"notes": ["The formation energy is relative to ω-Ti (lower in r²SCAN than its usual form), bcc Ta, ferromagnetic bcc Fe and hcp Ru."]}, "run_times": {"relaxation_and_ground_state": ["The learned potential PET-OMat, first guess at the structure, which DFT may not use (4 atoms): 8 s on 4 vCPUs (Intel Xeon).", "r²SCAN single point, 4 runs (4 atoms, spin-polarised): from 12 s (6×6×6 k-mesh) to 20 s (864 k-points, light settings) on 4 vCPUs (Intel Xeon), summing to 56 s.", "r²SCAN relaxation (4 atoms, 9×9×9 k-mesh, spin-polarised, 5 steps): 14 s on 4 vCPUs (Intel Xeon).", "r²SCAN relaxation, 2 runs (4 atoms, spin-polarised, 4 steps): 9 s (15×15×15 k-mesh) and 19 s (16×16×16 k-mesh) on 16 vCPUs.", "r²SCAN single point, 7 runs (light settings): from 3 s (4 atoms, 9×9×9 k-mesh) to 29 s (8 atoms, 432 k-points, spin-polarised) on 4 vCPUs, summing to 1.9 min.", "r²SCAN single point, 2 runs (spin-polarised): 19 s (8 atoms, 2,048 k-points) and 30 s (16 atoms, 256 k-points, light settings) on 16 vCPUs.", "r²SCAN single point with band energies (8 atoms, 2,048 k-points, bands at 186 k-points, spin-polarised): 38 s on 16 vCPUs (Intel Xeon).", "r²SCAN single point with density of states (8 atoms, 245 k-points, 1,960-point k-mesh for the density of states, spin-polarised): 24 s on 16 vCPUs (AMD EPYC).", "r²SCAN+SOC single point with density of states (8 atoms, 245 k-points, 1,960-point k-mesh for the density of states): 23 s on 16 vCPUs (AMD EPYC).", "Together these used 56 vCPU-minutes."]}}